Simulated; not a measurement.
{"formula": "Rb3BiV2O8", "space_group": "P-3m1", "property": "refractive index and optical absorption", "method": {"name": "r²SCAN by independent particles, moved to HSE06's gap, without excitons, local fields, phonons or spin–orbit coupling", "program": "dft", "known_error": "In our tests on 54 crystals with direct gaps over 1.2 eV, it missed the refractive index measured below the gap by 3% on average, while Abbe numbers were about a quarter too high, and absorption near the edge was often only half the measured."}, "notes": ["The onsets share the error of HSE06's gap. In our tests on 35 oxides of early transition metals to which it gave over 4 eV, HSE06's gap was always wider than the measured one, mostly an edge of absorption, by 1.0 eV on average.", "The remaining notes are on the crystal's structure and ground state.", "With spin–orbit coupling a gap in r²SCAN is usually too narrow, so it needn't be nearer the real one than the gap without."], "caution": "Some of these results are doubtful; see the notes after them.", "values": {"refractive_index_at_long_wavelengths": 1.95, "electronic_permittivity": 3.79, "refractive_index_at_589_nm": 2.01, "refractive_index_at_589_nm_by_polarisation": {"across c": 2.0, "along c": 2.02}, "birefringence_at_long_wavelengths": 0.025, "birefringence_at_589_nm": 0.019, "abbe_number": 21, "onset_of_direct_absorption_at_1_per_μm_eV": 4.65, "onset_above_band_gap_eV": 0.05, "onset_of_direct_absorption_at_10_per_μm_eV": 4.65, "direct_absorption_at_589_nm_per_μm": 0, "efficiency_of_an_ideal_solar_cell_0.5_μm_thick_by_direct_absorption_percent": 0.0}, "structure": {"cell": {"a": 6.068, "c": 7.873}, "sites": [["Rb", "1a", 0, 0, 0], ["Rb", "2d", "1/3", "2/3", 0.3076], ["Bi", "1b", 0, 0, 0.5], ["V", "2d", "1/3", "2/3", 0.7531], ["O", "2d", "1/3", "2/3", 0.9621], ["O", "6i", 0.1776, 0.8224, 0.6782]], "relaxed_in": "r²SCAN", "starting_structure": "a calculated one, made by putting other elements into a structure from the Materials Project or the Crystallography Open Database and relaxing it with the learned potential PET-OMat"}, "ground_state": {"method": "r²SCAN", "program": "dft", "energy_above_hull_meV_per_atom": 0, "magnetic_order": "none"}, "notes_on_the_results": {"notes": ["Every transition is moved up by 0.91 eV, which makes the least direct gap 4.65 eV, as in HSE06. The band gap in HSE06 is 4.60 eV, and without phonons nothing is absorbed between the two.", "The transition across r²SCAN's least direct gap, at H, is allowed: its Kane energy 2|p|²/m is 2.32 eV, as a mean over polarisations (3.5 across c and 0.00 along c). That is summed over the 2 transitions within about 0.03 eV of the lowest.", "Up to 12 eV, the mean ε₂, smoothed by 0.1 eV, has 8 peaks, of which the lowest in energy and the most prominent are 4.8 at 4.8 eV, 5.4 at 5.6 eV, 7.4 at 6.2 eV and 5.0 at 7.6 eV.", "Spin–orbit coupling, which is left out, narrows the least direct gap by 0.59 eV, and may move the onsets by as much.", "The remaining notes are on the crystal's structure and ground state.", "Without spin–orbit coupling, a wide gap in r²SCAN of an oxide of Bi is typically within about 10% of the measured edge of absorption."]}, "run_times": {"this_property": ["HSE06 single point with band energies (14 atoms, 18 k-points, bands at 3 k-points): 22 s on 16 vCPUs (Intel Xeon).", "r²SCAN single point with independent-particle optics (14 atoms, 100 k-points, 119 bands, k·p interpolation between the k-points): 47 s on 4 vCPUs (Intel Xeon).", "r²SCAN single point with independent-particle optics (14 atoms, 100 k-points, 1 k-point for the optics, 38 empty bands): 16 s on 4 vCPUs (Intel Xeon).", "Together these used 10 vCPU-minutes."]}}